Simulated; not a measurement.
{"formula": "NaInSnBr4", "space_group": "P2_1/m", "property": "orbital make-up of the electronic states", "method": {"name": "r²SCAN+rVV10, with Löwdin's projections of the states", "program": "our DFT code", "known_error": "In our tests on 61 crystals, our DFT code and VASP agreed within 0.05 eV on a centre and 1 point on a share nine times in ten, but another choice of orbitals often changes a share by 10 to 60% of itself, and typically moves a centre by 0.1 eV, or by 0.3 for an early metal's d and 0.7 for a metal's p."}, "notes": ["Our DFT code projects the states on free atoms' orbitals, made orthogonal by Löwdin's method, and our own script averages over energy, so counts and shares are approximate.", "A shell's centre is the mean energy of the middle 80% of its filled states, over all its element's atoms, and its marks are the means around their 10% and 90% points. Its count includes its share of the bonds, so a formally empty shell has one too.", "Energies are from the valence-band top, and states are counted down to −17 eV. A shell may have gaps between its marks, so its centre is a mean and needn't be a level. Weight in a distant band can pull a mark far out, and the centre too.", "The shares of the highest filled and the lowest empty state are means over any states that are degenerate with them. Those within 0.3 eV can differ, since a flatter band nearby can outweigh that state.", "The rest of the states lies in shells that aren't named, such as most elements' outer s, or in no orbital, as between the atoms. Most metals' empty p shells aren't projected on, so their neighbours' counts and shares take in part of that weight.", "These states are calculated without spin–orbit coupling, which would split Br 4p, In 5p and Sn 5p.", "The remaining notes are on the crystal's structure and ground state.", "The gap of a halide in r²SCAN+rVV10 is typically 25 to 35% too narrow, by our tests."], "caution": "The crystal's structure or ground state is in some doubt; see the notes after the results.", "structure": {"cell": {"a": 7.348, "b": 7.138, "c": 9.273, "beta": 110.46}, "sites": [["Na", "2e", 0.2291, 0.25, 0.1804], ["In", "2e", 0.7348, 0.25, 0.5694], ["Sn", "2e", 0.7227, 0.25, 0.1138], ["Br", "2e", 1.0421, 0.25, 0.3968], ["Br", "2e", 1.032, 0.25, 0.869], ["Br", "4f", 0.5333, -0.008, 0.2241]], "relaxed_in": "r²SCAN+rVV10", "starting_structure": "a calculated one from the Alexandria database"}, "values": {"filled_shells": {"In 5s": {"electrons_per_atom": 1.9, "centre_eV": -2.27, "lower_mark_eV": -4.2, "upper_mark_eV": -0.2}, "In 5p": {"electrons_per_atom": 0.8, "centre_eV": null, "lower_mark_eV": null, "upper_mark_eV": -0.9}, "Sn 5s": {"electrons_per_atom": 1.9, "centre_eV": -5.06, "lower_mark_eV": -7.4, "upper_mark_eV": -0.6}, "Sn 5p": {"electrons_per_atom": 1.5, "centre_eV": null, "lower_mark_eV": null, "upper_mark_eV": -1.0}, "Br 4p": {"electrons_per_atom": 5.4, "centre_eV": -2.04, "lower_mark_eV": -3.7, "upper_mark_eV": -0.8}}, "shares_within_0.3_eV_of_the_valence_band_top_percent": {"Br 4p": 53, "In 5s": 35, "Sn 5s": 5, "In 5p": 3, "Sn 5p": 2, "the rest": 2}, "shares_within_0.3_eV_of_the_conduction_band_bottom_percent": {"In 5p": 51, "Sn 5p": 30, "Br 4p": 7, "the rest": 11}, "shares_of_the_highest_filled_state_percent": {"Br 4p": 52, "In 5s": 30, "Sn 5s": 10, "Sn 5p": 4, "In 5p": 3, "the rest": 1}, "shares_of_the_lowest_empty_state_percent": {"In 5p": 54, "Sn 5p": 31, "Br 4p": 4, "the rest": 11}}, "ground_state": {"method": "r²SCAN+rVV10", "program": "our DFT code", "energy_above_hull_meV_per_atom": 115, "magnetic_order": "none"}, "notes_on_the_results": {"notes": ["Part of In 5p lies far down, among the s bands, which pull its lower mark down to −14.3 eV, and can pull its centre too, which comes out at −4.08 eV, so neither is given as a value.", "Part of Sn 5p lies far down, among the s bands, which pull its lower mark down to −12.9 eV, and can pull its centre too, which comes out at −3.64 eV, so neither is given as a value.", "The remaining notes are on the crystal's structure and ground state.", "The crystal's relaxation moved far from the starting structure."]}, "run_times": {"this_property": ["Our DFT code, r²SCAN+rVV10 single point with density of states (14 atoms, 48 k-points, 448-point k-mesh for the density of states): 58 s on 16 vCPUs (Intel Xeon)."]}}